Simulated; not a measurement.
{"formula": "Ge14Si17P", "space_group": "Pm", "property": "relaxed structure and formation energy", "method": {"name": "r²SCAN", "program": "dft", "known_error": "On alloys and other crystals with few anions or none in our tests, it missed measured formation enthalpies by 0.05 eV per atom and volumes by 1.5% on average. Its competing phases and elements may have used any of our builds. Put on one zero, their energies agreed within 0.13 meV per atom in nine of ten, but about one magnetic run in fifty ended in another state."}, "notes": ["A learned potential took the relaxation's first steps, and DFT finished it. No distortion of lower symmetry was looked for, except any that an order of spins or orbitals brings, so the crystal may be unstable against one.", "The hull is built from a list of measured and predicted phases of these elements, in the same method. Most of those were relaxed by a learned potential and then loosely by DFT, which in a few left the potential's cell as it was.", "The states at the Fermi level are averaged over about 0.1 eV.", "A label such as Ge1 counts that element's sites, in the structure's order.", "Our list of phases has no other structure of this formula, so none was compared."], "structure": {"cell": {"a": 5.501, "b": 3.931, "c": 31.171, "beta": 90.03}, "sites": [["Ge", "1a", 0, 0, 0], ["Ge", "1a", -0.0004, 0, 0.2499], ["Ge", "1a", -0.0005, 0, 0.5013], ["Ge", "1a", 0.0077, 0, 0.7471], ["Ge", "1a", 0.0098, 0, 0.8759], ["Ge", "1a", 0.2487, 0, 0.5662], ["Ge", "1a", 0.2499, 0, 0.3148], ["Ge", "1a", 0.2613, 0, 0.8117], ["Ge", "1a", 0.2601, 0, 0.0638], ["Ge", "1b", 0.5098, 0.5, 0.3139], ["Ge", "1b", 0.5123, 0.5, 0.5671], ["Ge", "1b", 0.7495, 0.5, 0.8747], ["Ge", "1b", 0.7595, 0.5, 0.126], ["Ge", "1b", 0.7604, 0.5, 0.3791], ["Si", "1a", 0.0083, 0, 0.6301], ["Si", "1a", 0.0106, 0, 0.1268], ["Si", "1a", 0.0098, 0, 0.3787], ["Si", "1a", 0.2594, 0, 0.188], ["Si", "1a", 0.2601, 0, 0.4397], ["Si", "1a", 0.2601, 0, 0.9385], ["Si", "1a", 0.285, 0, 0.6877], ["Si", "1b", 0.4998, 0.5, 0.9383], ["Si", "1b", 0.5007, 0.5, 0.1884], ["Si", "1b", 0.5003, 0.5, 0.4412], ["Si", "1b", 0.5101, 0.5, 0.8102], ["Si", "1b", 0.5104, 0.5, 0.0625], ["Si", "1b", 0.7495, 0.5, -0.0002], ["Si", "1b", 0.7562, 0.5, 0.7482], ["Si", "1b", 0.75, 0.5, 0.2498], ["Si", "1b", 0.7505, 0.5, 0.5025], ["Si", "1b", 0.7685, 0.5, 0.63], ["P", "1b", 0.5076, 0.5, 0.6884]], "relaxed_in": "r²SCAN", "before_relaxation": {"source": "a calculated one from the Open Quantum Materials Database", "space_group": "Pm", "cell": {"a": 5.543, "b": 3.958, "c": 31.402, "beta": 90.06}, "sites": [["Ge", "1a", 0, 0, 0], ["Ge", "1a", 0.0002, 0, 0.2486], ["Ge", "1a", 0.0001, 0, 0.4989], ["Ge", "1a", 0.0031, 0, 0.7468], ["Ge", "1a", 0.0112, 0, 0.8767], ["Ge", "1a", 0.2461, 0, 0.5646], ["Ge", "1a", 0.2509, 0, 0.3136], ["Ge", "1a", 0.2601, 0, 0.8118], ["Ge", "1a", 0.2615, 0, 0.0638], ["Ge", "1b", 0.5122, 0.5, 0.3124], ["Ge", "1b", 0.5133, 0.5, 0.5651], ["Ge", "1b", 0.7493, 0.5, 0.8753], ["Ge", "1b", 0.761, 0.5, 0.1257], ["Ge", "1b", 0.7632, 0.5, 0.3776], ["Si", "1a", 0.0044, 0, 0.6289], ["Si", "1a", 0.0119, 0, 0.1266], ["Si", "1a", 0.0117, 0, 0.3774], ["Si", "1a", 0.2618, 0, 0.1872], ["Si", "1a", 0.2634, 0, 0.4376], ["Si", "1a", 0.2628, 0, 0.9389], ["Si", "1a", 0.2784, 0, 0.6869], ["Si", "1b", 0.4998, 0.5, 0.9389], ["Si", "1b", 0.5005, 0.5, 0.1878], ["Si", "1b", 0.5006, 0.5, 0.4392], ["Si", "1b", 0.5099, 0.5, 0.8104], ["Si", "1b", 0.5119, 0.5, 0.0623], ["Si", "1b", 0.7502, 0.5, 0], ["Si", "1b", 0.75, 0.5, 0.7476], ["Si", "1b", 0.7512, 0.5, 0.2484], ["Si", "1b", 0.7511, 0.5, 0.5], ["Si", "1b", 0.7646, 0.5, 0.629], ["P", "1b", 0.5022, 0.5, 0.6875]]}}, "values": {"formation_energy_eV_per_atom": 0.022, "energy_above_hull_meV_per_atom": 34, "cohesive_energy_eV_per_atom": 4.26, "band_gap_eV": 0.0, "states_at_fermi_level_per_eV_per_atom": 0.1, "unenhanced_sommerfeld_coefficient_mJ_per_K2_per_mol_of_atoms": 0.24, "density_g_per_cm3": 3.76, "volume_Å3_per_atom": 21.06, "magnetic_order": "none", "dimensions_of_bonding": 3, "is_polar": true, "nearest_neighbours_Å": {"Si–P": 2.31, "Si–Si": 2.35, "Ge–Si": 2.39}, "neighbours": {"Ge1, Ge2, Ge3, Ge4, Ge9 and Ge14": "3 Si at 2.39 to 2.41 Å and 1 Ge at 2.44 to 2.45 Å", "Ge5, Ge6, Ge7 and Ge10": "1 Si at 2.39 to 2.40 Å and 3 Ge at 2.43 to 2.45 Å", "Ge8, Ge11 and Ge12": "2 Si at 2.40 to 2.41 Å and 2 Ge at 2.43 to 2.45 Å", "Ge13": "4 Si (2 at 2.40 and 2 at 2.41 Å) [tetrahedron]", "Si1, Si4, Si5, Si8, Si9 and Si10": "3 Si at 2.35 to 2.37 Å and 1 Ge at 2.39 to 2.41 Å", "Si2, Si3, Si11, Si12, Si15 and Si16": "1 Si at 2.35 to 2.36 Å and 3 Ge at 2.39 to 2.41 Å", "Si6 and Si13": "2 Si at 2.35 to 2.37 Å and 2 Ge at 2.39 to 2.40 Å", "Si7": "2 P at 2.32 Å, 1 Si at 2.35 Å and 1 Ge at 2.40 Å", "Si14": "1 P at 2.31 Å, 1 Si at 2.36 Å and 2 Ge at 2.40 Å", "Si17": "1 P at 2.32 Å, 2 Si at 2.37 Å and 1 Ge at 2.41 Å", "P": "4 Si (1 at 2.31 and 3 at 2.32 Å) [PSi₄ tetrahedron, angles 105 to 116°]"}, "lowest_mixture_of_other_formulas": [{"formula": "Si", "share_of_atoms": 0.5}, {"formula": "Ge", "share_of_atoms": 0.438}, {"formula": "SiP", "space_group": "Cmc2_1", "share_of_atoms": 0.062, "formation_energy_eV_per_atom": -0.182, "structure_is_from": "the Materials Project"}], "energy_above_that_mixture_meV_per_atom": 34}, "notes_on_the_results": {"notes": ["The formation energy is relative to diamond Ge, diamond Si and black P (measured enthalpies usually start from red P or else from white P, which lies higher).", "No moments survive from a start with parallel spins."]}, "run_times": {"relaxation_and_ground_state": ["The learned potential PET-MAD, first guess at the structure, which DFT may not use (32 atoms): 17 s on 4 vCPUs (AMD EPYC).", "r²SCAN single point, 4 runs (32 atoms): from 23 s (56 k-points, light settings) to 48 s (140 k-points) on 16 vCPUs (Intel Xeon), summing to 2.7 min.", "r²SCAN relaxation (32 atoms, 60 k-points, 6 steps): 74 s on 16 vCPUs (Intel Xeon).", "r²SCAN single point with band energies (32 atoms, 60 k-points, bands at 129 k-points): 1.8 min on 16 vCPUs (Intel Xeon).", "Together these used 93 vCPU-minutes."]}}